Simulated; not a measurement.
{"formula": "Ag2AsPSe4", "space_group": "P1", "property": "orbital make-up of the electronic states", "method": {"name": "r²SCAN+rVV10, with Löwdin's projections of the states", "program": "our DFT code", "known_error": "In our tests on 61 crystals, our DFT code and VASP agreed within 0.05 eV on a centre and 1 point on a share nine times in ten, but another choice of orbitals often changes a share by 10 to 60% of itself, and typically moves a centre by 0.1 eV, or by 0.3 for an early metal's d and 0.7 for a metal's p."}, "notes": ["Our DFT code projects the states on free atoms' orbitals, made orthogonal by Löwdin's method, and our own script averages over energy, so counts and shares are approximate.", "A shell's centre is the mean energy of the middle 80% of its filled states, over all its element's atoms, and its marks are the means around their 10% and 90% points. Its count includes its share of the bonds, so a formally empty shell has one too.", "The shares of the highest filled and the lowest empty state are means over any states that are degenerate with them. Those within 0.3 eV can differ, since a flatter band nearby can outweigh that state.", "The rest of the states lies in shells that aren't named, such as most elements' outer s, or in no orbital, as between the atoms. Most metals' empty p shells aren't projected on, so their neighbours' counts and shares take in part of that weight.", "These states are calculated without spin–orbit coupling, which would split Se 4p.", "The remaining notes are on the crystal's structure and ground state.", "r²SCAN+rVV10 puts Cu's and Ag's filled d levels too high, so such a compound's gap is typically 0.6 to 1.1 eV too narrow, and can close."], "values": {"filled_shells": {"Ag 4d": {"electrons_per_atom": 9.8, "centre_eV": -3.52, "lower_mark_eV": -4.6, "upper_mark_eV": -2.2}, "As 4s": {"electrons_per_atom": 1.8, "centre_eV": -10.54, "lower_mark_eV": -15.0, "upper_mark_eV": -3.5}, "As 4p": {"electrons_per_atom": 2.9, "centre_eV": null, "lower_mark_eV": null, "upper_mark_eV": -1.4}, "P 3p": {"electrons_per_atom": 3.0, "centre_eV": null, "lower_mark_eV": null, "upper_mark_eV": -1.2}, "Se 4p": {"electrons_per_atom": 4.4, "centre_eV": -2.94, "lower_mark_eV": -6.4, "upper_mark_eV": -0.5}}, "shares_within_0.3_eV_of_the_valence_band_top_percent": {"Se 4p": 72, "Ag 4d": 14, "P 3p": 5, "As 4p": 3, "As 4s": 1, "the rest": 6}, "shares_within_0.3_eV_of_the_conduction_band_bottom_percent": {"Se 4p": 36, "As 4p": 28, "P 3p": 9, "As 4s": 2, "Ag 4d": 2, "the rest": 23}, "shares_of_the_highest_filled_state_percent": {"Se 4p": 73, "Ag 4d": 14, "P 3p": 7, "the rest": 6}, "shares_of_the_lowest_empty_state_percent": {"Se 4p": 37, "As 4p": 31, "P 3p": 7, "As 4s": 5, "Ag 4d": 2, "the rest": 19}}, "structure": {"cell": {"a": 5.795, "b": 5.79, "c": 6.183, "alpha": 90.95, "beta": 91.35, "gamma": 99.41}, "sites": [["Ag", "1a", 0, 0, 0], ["Ag", "1a", -0.0169, 1.0108, 0.4965], ["As", "1a", 0.3582, 0.618, 0.8109], ["P", "1a", 0.5884, 0.3524, 0.3123], ["Se", "1a", 0.2408, 0.4038, 0.1378], ["Se", "1a", 0.3958, 0.2453, 0.6279], ["Se", "1a", 0.6195, 0.9776, 0.2375], ["Se", "1a", 0.9596, 0.6384, 0.7433]], "relaxed_in": "r²SCAN+rVV10", "starting_structure": "a calculated one from the Alexandria database"}, "ground_state": {"method": "r²SCAN+rVV10", "program": "our DFT code", "energy_above_hull_meV_per_atom": 87, "magnetic_order": "none"}, "notes_on_the_results": {"notes": ["Part of As 4p lies far down, among the s bands, which pull its lower mark down to −10.6 eV, and can pull its centre too, which comes out at −4.04 eV, so neither is given as a value.", "Part of P 3p lies far down, among the s bands, which pull its lower mark down to −11.4 eV, and can pull its centre too, which comes out at −4.30 eV, so neither is given as a value.", "Energies are from the valence-band top, and states are counted down to −12 eV, or −17 for As 4s, As 4p, P 3p and Se 4p. A shell may have gaps between its marks, so its centre is a mean and needn't be a level. Weight in a distant band can pull a mark far out, and the centre too."]}, "run_times": {"this_property": ["Our DFT code, r²SCAN+rVV10 single point with density of states (8 atoms, 100 k-points, 900-point k-mesh for the density of states): 75 s on 16 vCPUs (AMD EPYC)."]}}